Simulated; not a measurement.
{"formula": "NiRuSe4", "space_group": "P2_1/c", "property": "magnetic ground state among collinear orders", "method": {"name": "r²SCAN", "program": "dft", "known_error": "On insulators without a U in our tests, it told rightly whether a magnet has a net moment or is an antiferromagnet in 124 of 135, missed measured ordered moments by 0.4 μB on average, and gave an order to 9 of 22 that really have none. Its competing phases and elements may have used one too. Put on one zero, their energies agreed within 0.13 meV per atom in nine of ten, but about one magnetic run in fifty ended in another state."}, "notes": ["The moments are spins alone, and a site's is that within a sphere whose radius is about 0.4 of its atom's shortest bond.", "A label such as Se2 counts that element's sites, in the structure's order.", "r²SCAN's large moments can open a gap in a chalcogenide or pnictide of Fe, Co or Ni that is really a metal, as FeSe is, though a real gap may also be over twice as wide."], "caution": "Some of these results are doubtful; see the notes after them.", "structure": {"cell": {"a": 6.002, "b": 6.006, "c": 6.004, "beta": 90.21}, "sites": [["Ni", "2a", 0, 0, 0], ["Ru", "2d", 0.5, 0, 0.5], ["Se", "4e", 0.1194, 0.115, 0.3866], ["Se", "4e", 0.3871, 0.6204, 0.3789]], "relaxed_in": "r²SCAN", "starting_structure": "a calculated one, made by putting other elements into a structure from the Materials Project or the Crystallography Open Database and relaxing it with the learned potential PET-OMat"}, "values": {"magnetic_order": "antiferromagnetic", "kind_of_order_is_decided_in_this_method": true, "net_moment_μB_per_formula_unit": 0.0, "site_moments_μB": {"Ni": [1.19, -1.19], "Se2": [0.05, -0.05]}, "list_of_orders": [{"order": "the ground state's order (spins opposed in all of the Ni–Ni pairs at 4.24 Å and none at 6.01 Å)", "energy_meV_per_magnetic_atom": -76}, {"order": "spins opposed in all of the Ni–Ni pairs at 4.24 Å and 1/3 at 6.01 Å", "energy_meV_per_magnetic_atom": -55}, {"order": "spins opposed in half of the Ni–Ni pairs at 4.24 Å and 1/3 at 6.01 Å", "energy_meV_per_magnetic_atom": -50}, {"order": "spins opposed in half of the Ni–Ni pairs at 4.24 Å and 2/3 at 6.01 Å", "energy_meV_per_magnetic_atom": -44}, {"order": "parallel spins", "energy_meV_per_magnetic_atom": 0}]}, "ground_state": {"method": "r²SCAN", "program": "dft", "energy_above_hull_meV_per_atom": 8}, "notes_on_the_results": {"notes": ["By their coarse meshes of k-points, the list's energies can be several meV off.", "Spins are opposed in all of the Ni–Ni pairs at 4.25 Å and in none at 6.00 Å. The spins form alternating (001) layers, 3.0 Å apart.", "This is the lowest state found from 11 collinear starts. The list's distances and energies, per Ni, are from rougher runs with fewer k-points, on the structure relaxed from parallel spins. With the two compared states relaxed and with the full k-points, this state lies 78 meV per Ni below parallel spins. The list leaves out further states, from −40 up."]}}